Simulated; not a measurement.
{"material": "amorphous BeSiO₃ on 4H-SiC", "family": "amorphous insulators on GaN and silicon carbide", "design": {"channel": "4H-SiC", "host": "Be", "guest": "Si", "share": 0.5, "nitrogen": 0}, "what": "one periodic stack of amorphous BeSiO₃ and 4H-SiC(0001), with two interfaces", "formula": "Be24C120H24O84Si144", "method": "Quenched from the melt with the learned potential PET-MAD, and partly relaxed in r²SCAN with the channel's inner planes held. The barriers use this stack's line-up, HSE06 edges for the channel, and dielectric-dependent PBE0 edges for the vibrating glass. The channel is two mirrored halves, whose backs are capped with hydrogen and face each other across a gap.", "check_against_measurements": {"summary": "Barriers for holes were compared with 18 photoemission values from three groups, mostly of simple oxides on GaN. A change of insulator within one group's values was 0.63 eV off, against 1.03 eV for predicting no change, but among the metal oxides alone it was hardly better than predicting no change. Barriers for electrons failed the same check (1.6 eV off, no better than no change), and oxynitrides, the interface's own dipole and the other properties are unchecked.", "properties": {"barrier for holes": {"bar": "missed, with an error in a change of 0.63 eV, where 0.5 was allowed and predicting no change gives 1.03", "least_change_taken_as_resolved": "0.65 eV"}}, "failed": {"barrier for electrons": "an error in a change of 1.63 eV, against a bar of 0.50 and 1.60 for predicting no change"}}, "known_limit": "Against 12 measured cases on GaN and SiC, ten of this method's conduction edges were within about 0.8 eV, as often high as low. MgO's was about 3 eV too low, and that of an oxide of Al and Ti 1.5 eV too high. So a change in the barrier for electrons between insulators was no better than predicting none.", "caveats": ["By our own rule, a cell is partly crystallised if its cations' strongest Bragg peak is over half a perfect crystal's. Glassy ones have 0.15 to 0.4 of it, and some lie between.", "The hybrid's gaps of these glasses can miss those of real films by about 2 eV either way. Silica's is 9.9 eV against a measured 8.9 (Afanas'ev and Stesmans, 2000), and MgO's barriers on GaN are 2.3 eV for holes and 0.1 for electrons, against a measured 1.2 and 2.8 (Supardan and colleagues, 2019)."], "against_photoemission": "This very pair wasn't compared. In the check's SiO₂ on 4H-SiC, the insulator's conduction edge over the channel's valence edge is 0.13 eV above one group's measured value, and the barrier for holes is 0.88 eV above one group's measured value. This design may miss by another amount.", "quench_ps": 13.8, "partly_crystallised": false, "strongest_bragg_peak_of_the_cations": 0.207, "barriers_ev": {"electrons": 2.803, "holes": 3.042}, "r2scan_gap_at_one_k_point_ev": 3.017, "largest_force_left_ev_angstrom": 0.041, "structure_from_learned_potential": {"lattice_angstrom": [[9.228, 5.328, 0.0], [-9.228, 5.328, 0.0], [0.0, 0.0, 45.485]], "sites_fractional": [["Si", 0.9948, 0.4976, 0.6044], ["Si", 0.1649, 0.8392, 0.6012], ["Si", 0.0039, 0.0043, 0.6032], ["Si", 0.1716, 0.343, 0.6031], ["Si", 0.3296, 0.674, 0.6009], ["Si", 0.3391, 0.1794, 0.6034], ["Si", 0.5035, 0.5176, 0.6034], ["Si", 0.6698, 0.841, 0.5994], ["Si", 0.4974, 0.9999, 0.6033], ["Si", 0.6648, 0.3376, 0.6026], ["Si", 0.8324, 0.6689, 0.6008], ["Si", 0.8305, 0.1725, 0.6034], ["C", 0.1597, 0.668, 0.589], ["C", 0.3346, 0.0074, 0.5893], ["C", 0.1692, 0.1729, 0.5899], ["C", 0.3349, 0.5085, 0.5886], ["C", 0.4995, 0.8376, 0.5876], ["C", 0.5016, 0.3458, 0.5893], ["C", 0.6688, 0.673, 0.5873], ["C", 0.8385, 0.009, 0.5894], ["C", 0.6629, 0.168, 0.5892], ["C", 0.8331, 0.5014, 0.5888], ["C", 0.9985, 0.8374, 0.5879], ["C", 0.0005, 0.3362, 0.5895], ["Si", 0.1645, 0.6661, 0.5472], ["Si", 0.3341, 0.0018, 0.5474], ["Si", 0.1671, 0.1677, 0.5477], ["Si", 0.3338, 0.5012, 0.5471], ["Si", 0.4997, 0.8342, 0.5466], ["Si", 0.5002, 0.3359, 0.5475], ["Si", 0.6665, 0.6668, 0.5464], ["Si", 0.835, 0.0023, 0.5473], ["Si", 0.6656, 0.1664, 0.5475], ["Si", 0.8337, 0.4999, 0.5472], ["Si", 0.9996, 0.8341, 0.5467], ["Si", 0.0001, 0.3338, 0.5476], ["C", 0.1667, 0.5, 0.5334], ["C", 0.3333, 0.8333, 0.5334], ["C", 0.1667, 1.0, 0.5334], ["C", 0.3333, 0.3333, 0.5334], ["C", 0.5, 0.6667, 0.5334], ["C", 0.5, 0.1667, 0.5334], ["C", 0.6667, 0.5, 0.5334], ["C", 0.8333, 0.8333, 0.5334], ["C", 0.6667, 1.0, 0.5334], ["C", 0.8333, 0.3333, 0.5334], ["C", 0.0, 0.6667, 0.5334], ["C", 0.0, 0.1667, 0.5334], ["Si", 0.1667, 0.5, 0.4918], ["Si", 0.3333, 0.8333, 0.4918], ["Si", 0.1667, 1.0, 0.4918], ["Si", 0.3333, 0.3333, 0.4918], ["Si", 0.5, 0.6667, 0.4918], ["Si", 0.5, 0.1667, 0.4918], ["Si", 0.6667, 0.5, 0.4918], ["Si", 0.8333, 0.8333, 0.4918], ["Si", 0.6667, 1.0, 0.4918], ["Si", 0.8333, 0.3333, 0.4918], ["Si", 0.0, 0.6667, 0.4918], ["Si", 0.0, 0.1667, 0.4918], ["C", 0.1667, 0.6667, 0.4779], ["C", 0.3333, 0.0, 0.4779], ["C", 0.1667, 0.1667, 0.4779], ["C", 0.3333, 0.5, 0.4779], ["C", 0.5, 0.8333, 0.4779], ["C", 0.5, 0.3333, 0.4779], ["C", 0.6667, 0.6667, 0.4779], ["C", 0.8333, 0.0, 0.4779], ["C", 0.6667, 0.1667, 0.4779], ["C", 0.8333, 0.5, 0.4779], ["C", 0.0, 0.8333, 0.4779], ["C", 0.0, 0.3333, 0.4779], ["Si", 0.1667, 0.6667, 0.4364], ["Si", 0.3333, 0.0, 0.4364], ["Si", 0.1667, 0.1667, 0.4364], ["Si", 0.3333, 0.5, 0.4364], ["Si", 0.5, 0.8333, 0.4364], ["Si", 0.5, 0.3333, 0.4364], ["Si", 0.6667, 0.6667, 0.4364], ["Si", 0.8333, 0.0, 0.4364], ["Si", 0.6667, 0.1667, 0.4364], ["Si", 0.8333, 0.5, 0.4364], ["Si", 0.0, 0.8333, 0.4364], ["Si", 0.0, 0.3333, 0.4364], ["C", 1.0, 0.5, 0.4227], ["C", 0.1667, 0.8333, 0.4227], ["C", 0.0, 0.0, 0.4227], ["C", 0.1667, 0.3333, 0.4227], ["C", 0.3333, 0.6667, 0.4227], ["C", 0.3333, 0.1667, 0.4227], ["C", 0.5, 0.5, 0.4227], ["C", 0.6667, 0.8333, 0.4227], ["C", 0.5, 1.0, 0.4227], ["C", 0.6667, 0.3333, 0.4227], ["C", 0.8333, 0.6667, 0.4227], ["C", 0.8333, 0.1667, 0.4227], ["Si", 1.0, 0.5, 0.3811], ["Si", 0.1667, 0.8333, 0.3811], ["Si", 0.0, 0.0, 0.3811], ["Si", 0.1667, 0.3333, 0.3811], ["Si", 0.3333, 0.6667, 0.3811], ["Si", 0.3333, 0.1667, 0.3811], ["Si", 0.5, 0.5, 0.3811], ["Si", 0.6667, 0.8333, 0.3811], ["Si", 0.5, 1.0, 0.3811], ["Si", 0.6667, 0.3333, 0.3811], ["Si", 0.8333, 0.6667, 0.3811], ["Si", 0.8333, 0.1667, 0.3811], ["C", 0.1667, 0.6667, 0.3672], ["C", 0.3333, 0.0, 0.3672], ["C", 0.1667, 0.1667, 0.3672], ["C", 0.3333, 0.5, 0.3672], ["C", 0.5, 0.8333, 0.3672], ["C", 0.5, 0.3333, 0.3672], ["C", 0.6667, 0.6667, 0.3672], ["C", 0.8333, 0.0, 0.3672], ["C", 0.6667, 0.1667, 0.3672], ["C", 0.8333, 0.5, 0.3672], ["C", 0.0, 0.8333, 0.3672], ["C", 0.0, 0.3333, 0.3672], ["H", 0.1667, 0.6667, 0.3437], ["H", 0.3333, 0.0, 0.3437], ["H", 0.1667, 0.1667, 0.3437], ["H", 0.3333, 0.5, 0.3437], ["H", 0.5, 0.8333, 0.3437], ["H", 0.5, 0.3333, 0.3437], ["H", 0.6667, 0.6667, 0.3437], ["H", 0.8333, 0.0, 0.3437], ["H", 0.6667, 0.1667, 0.3437], ["H", 0.8333, 0.5, 0.3437], ["H", 0.0, 0.8333, 0.3437], ["H", 0.0, 0.3333, 0.3437], ["Si", 0.9945, 0.4944, 0.999], ["Si", 0.16, 0.8349, 0.999], ["Si", 0.0013, 0.0111, 0.0006], ["Si", 0.1726, 0.3363, 0.0007], ["Si", 0.332, 0.6644, 0.9986], ["Si", 0.3298, 0.1688, 0.9999], ["Si", 0.5044, 0.5049, 0.0004], ["Si", 0.6661, 0.8414, 1.0], ["Si", 0.501, 0.0022, 0.9994], ["Si", 0.6618, 0.3314, 0.0011], ["Si", 0.8331, 0.6717, 0.0005], ["Si", 0.8349, 0.1705, 0.0015], ["C", 0.1622, 0.666, 0.0115], ["C", 0.3311, 0.0004, 0.0122], ["C", 0.1686, 0.1709, 0.0155], ["C", 0.337, 0.5023, 0.0142], ["C", 0.4965, 0.8332, 0.0136], ["C", 0.498, 0.3349, 0.0139], ["C", 0.6685, 0.6729, 0.0133], ["C", 0.8321, 0.004, 0.0146], ["C", 0.6677, 0.1693, 0.0147], ["C", 0.8316, 0.5023, 0.0129], ["C", 0.9971, 0.8376, 0.0136], ["C", 0.0031, 0.3353, 0.0138], ["Si", 0.1659, 0.6666, 0.0544], ["Si", 0.3327, 0.9997, 0.0547], ["Si", 0.1672, 0.1676, 0.056], ["Si", 0.3343, 0.5003, 0.0554], ["Si", 0.4991, 0.8331, 0.055], ["Si", 0.499, 0.3333, 0.0555], ["Si", 0.6671, 0.6681, 0.0554], ["Si", 0.833, 0.0008, 0.0557], ["Si", 0.6667, 0.1668, 0.0557], ["Si", 0.8334, 0.5007, 0.0552], ["Si", 0.9994, 0.834, 0.0553], ["Si", 0.0007, 0.3337, 0.0555], ["C", 0.1667, 0.5, 0.0691], ["C", 0.3333, 0.8333, 0.0691], ["C", 0.1667, 1.0, 0.0691], ["C", 0.3333, 0.3333, 0.0691], ["C", 0.5, 0.6667, 0.0691], ["C", 0.5, 0.1667, 0.0691], ["C", 0.6667, 0.5, 0.0691], ["C", 0.8333, 0.8333, 0.0691], ["C", 0.6667, 1.0, 0.0691], ["C", 0.8333, 0.3333, 0.0691], ["C", 0.0, 0.6667, 0.0691], ["C", 0.0, 0.1667, 0.0691], ["Si", 0.1667, 0.5, 0.1107], ["Si", 0.3333, 0.8333, 0.1107], ["Si", 0.1667, 1.0, 0.1107], ["Si", 0.3333, 0.3333, 0.1107], ["Si", 0.5, 0.6667, 0.1107], ["Si", 0.5, 0.1667, 0.1107], ["Si", 0.6667, 0.5, 0.1107], ["Si", 0.8333, 0.8333, 0.1107], ["Si", 0.6667, 1.0, 0.1107], ["Si", 0.8333, 0.3333, 0.1107], ["Si", 0.0, 0.6667, 0.1107], ["Si", 0.0, 0.1667, 0.1107], ["C", 0.1667, 0.6667, 0.1246], ["C", 0.3333, 0.0, 0.1246], ["C", 0.1667, 0.1667, 0.1246], ["C", 0.3333, 0.5, 0.1246], ["C", 0.5, 0.8333, 0.1246], ["C", 0.5, 0.3333, 0.1246], ["C", 0.6667, 0.6667, 0.1246], ["C", 0.8333, 0.0, 0.1246], ["C", 0.6667, 0.1667, 0.1246], ["C", 0.8333, 0.5, 0.1246], ["C", 0.0, 0.8333, 0.1246], ["C", 0.0, 0.3333, 0.1246], ["Si", 0.1667, 0.6667, 0.1661], ["Si", 0.3333, 0.0, 0.1661], ["Si", 0.1667, 0.1667, 0.1661], ["Si", 0.3333, 0.5, 0.1661], ["Si", 0.5, 0.8333, 0.1661], ["Si", 0.5, 0.3333, 0.1661], ["Si", 0.6667, 0.6667, 0.1661], ["Si", 0.8333, 0.0, 0.1661], ["Si", 0.6667, 0.1667, 0.1661], ["Si", 0.8333, 0.5, 0.1661], ["Si", 0.0, 0.8333, 0.1661], ["Si", 0.0, 0.3333, 0.1661], ["C", 1.0, 0.5, 0.1798], ["C", 0.1667, 0.8333, 0.1798], ["C", 0.0, 0.0, 0.1798], ["C", 0.1667, 0.3333, 0.1798], ["C", 0.3333, 0.6667, 0.1798], ["C", 0.3333, 0.1667, 0.1798], ["C", 0.5, 0.5, 0.1798], ["C", 0.6667, 0.8333, 0.1798], ["C", 0.5, 1.0, 0.1798], ["C", 0.6667, 0.3333, 0.1798], ["C", 0.8333, 0.6667, 0.1798], ["C", 0.8333, 0.1667, 0.1798], ["Si", 1.0, 0.5, 0.2214], ["Si", 0.1667, 0.8333, 0.2214], ["Si", 0.0, 0.0, 0.2214], ["Si", 0.1667, 0.3333, 0.2214], ["Si", 0.3333, 0.6667, 0.2214], ["Si", 0.3333, 0.1667, 0.2214], ["Si", 0.5, 0.5, 0.2214], ["Si", 0.6667, 0.8333, 0.2214], ["Si", 0.5, 1.0, 0.2214], ["Si", 0.6667, 0.3333, 0.2214], ["Si", 0.8333, 0.6667, 0.2214], ["Si", 0.8333, 0.1667, 0.2214], ["C", 0.1667, 0.6667, 0.2353], ["C", 0.3333, 0.0, 0.2353], ["C", 0.1667, 0.1667, 0.2353], ["C", 0.3333, 0.5, 0.2353], ["C", 0.5, 0.8333, 0.2353], ["C", 0.5, 0.3333, 0.2353], ["C", 0.6667, 0.6667, 0.2353], ["C", 0.8333, 0.0, 0.2353], ["C", 0.6667, 0.1667, 0.2353], ["C", 0.8333, 0.5, 0.2353], ["C", 0.0, 0.8333, 0.2353], ["C", 0.0, 0.3333, 0.2353], ["H", 0.1667, 0.6667, 0.2588], ["H", 0.3333, 0.0, 0.2588], ["H", 0.1667, 0.1667, 0.2588], ["H", 0.3333, 0.5, 0.2588], ["H", 0.5, 0.8333, 0.2588], ["H", 0.5, 0.3333, 0.2588], ["H", 0.6667, 0.6667, 0.2588], ["H", 0.8333, 0.0, 0.2588], ["H", 0.6667, 0.1667, 0.2588], ["H", 0.8333, 0.5, 0.2588], ["H", 0.0, 0.8333, 0.2588], ["H", 0.0, 0.3333, 0.2588], ["Si", 0.0436, 0.1687, 0.7872], ["Si", 0.0235, 0.7393, 0.7471], ["Be", 0.1541, 0.1703, 0.9523], ["O", 0.6697, 0.4717, 0.9207], ["O", 0.264, 0.3045, 0.689], ["O", 0.5269, 0.9628, 0.7626], ["O", 0.5774, 0.4016, 0.789], ["O", 0.3233, 0.6204, 0.8346], ["O", 0.9211, 0.0493, 0.7665], ["O", 0.7491, 0.2661, 0.9201], ["O", 0.6616, 0.7115, 0.9194], ["O", 0.5161, 0.5607, 0.6397], ["O", 0.3021, 0.8371, 0.6857], ["Be", 0.3101, 0.1994, 0.6741], ["Be", 0.5018, 0.8054, 0.7558], ["Be", 0.281, 0.9589, 0.7043], ["Si", 0.2447, 0.6913, 0.8531], ["O", 0.8902, 0.4362, 0.8197], ["O", 0.4813, 0.2946, 0.6867], ["O", 0.1851, 0.1356, 0.9184], ["Si", 0.0139, 0.1788, 0.854], ["O", 0.7165, 0.7366, 0.681], ["Si", 0.876, 0.2806, 0.8117], ["O", 0.8572, 0.6486, 0.8271], ["Si", 0.5209, 0.9531, 0.849], ["O", 0.6521, 0.3254, 0.9657], ["O", 0.2409, 0.0243, 0.8231], ["O", 0.9859, 0.7969, 0.6811], ["Be", 0.0132, 0.6895, 0.8119], ["O", 0.1413, 0.9377, 0.8768], ["O", 0.8298, 0.6745, 0.9612], ["O", 0.2028, 0.1973, 0.7789], ["O", 0.6327, 0.4009, 0.8432], ["O", 0.657, 0.3353, 0.6379], ["Be", 0.5215, 0.2891, 0.6545], ["Si", 0.158, 0.431, 0.8948], ["Si", 0.0975, 0.9233, 0.6596], ["O", 0.1974, 0.3672, 0.6381], ["O", 0.1365, 0.7394, 0.8373], ["O", 0.3784, 0.7241, 0.731], ["O", 0.0645, 0.1316, 0.8234], ["Be", 0.3323, 0.1561, 0.931], ["O", 0.0131, 0.652, 0.9205], ["O", 0.6748, 0.8704, 0.9647], ["O", 0.2967, 0.4884, 0.9144], ["O", 0.8176, 0.1842, 0.6391], ["Si", 0.8268, 0.8714, 0.761], ["O", 0.0485, 0.719, 0.7807], ["O", 0.5733, 0.5993, 0.8246], ["O", 0.6218, 0.0844, 0.8695], ["O", 0.5307, 0.5204, 0.9641], ["Be", 0.3257, 0.1942, 0.7628], ["Si", 0.184, 0.3839, 0.6738], ["O", 0.1627, 0.8514, 0.637], ["O", 0.4974, 0.7712, 0.6767], ["O", 0.2422, 0.5382, 0.6882], ["O", 0.9416, 0.5742, 0.7312], ["O", 0.7941, 0.8131, 0.7941], ["O", 0.6809, 0.5867, 0.7456], ["O", 0.0153, 0.0444, 0.9662], ["O", 0.8686, 0.5021, 0.8746], ["O", 0.3625, 0.2052, 0.6394], ["Si", 0.6612, 0.5934, 0.9397], ["O", 0.7619, 0.5311, 0.6884], ["O", 0.527, 0.0151, 0.9646], ["O", 0.4791, 0.0034, 0.818], ["O", 0.4258, 0.0702, 0.7193], ["O", 0.9748, 0.468, 0.6406], ["Si", 0.5928, 0.4238, 0.7542], ["Si", 0.5231, 0.4204, 0.8216], ["Si", 0.8108, 0.4526, 0.712], ["Si", 0.9004, 0.3206, 0.6619], ["O", 0.1441, 0.3277, 0.8678], ["O", 0.9632, 0.4551, 0.9632], ["Be", 0.6213, 0.6673, 0.7276], ["O", 0.9712, 0.0542, 0.8787], ["Si", 0.8972, 0.3159, 0.9413], ["O", 0.3589, 0.3154, 0.8274], ["O", 0.0116, 0.3438, 0.9155], ["O", 0.0159, 0.3036, 0.7919], ["O", 0.4732, 0.7106, 0.7846], ["O", 0.831, 0.1743, 0.9641], ["O", 0.3853, 0.099, 0.7738], ["O", 0.3189, 0.6915, 0.6361], ["O", 0.0233, 0.9966, 0.6394], ["O", 0.9652, 0.8726, 0.9206], ["O", 0.1261, 0.832, 0.9634], ["Be", 0.2846, 0.4959, 0.9475], ["O", 0.6841, 0.9907, 0.9195], ["Be", 0.3638, 0.036, 0.8048], ["Si", 0.5916, 0.7162, 0.6584], ["O", 0.3236, 0.635, 0.964], ["Be", 0.4154, 0.3934, 0.7059], ["Be", 0.2345, 0.1663, 0.8177], ["O", 0.9387, 0.8308, 0.7438], ["Be", 0.6578, 0.0093, 0.9525], ["O", 0.6749, 0.8451, 0.6348], ["Be", 0.5921, 0.0439, 0.7908], ["Be", 0.4416, 0.0296, 0.7509], ["Be", 0.5082, 0.2312, 0.7151], ["Be", 0.7516, 0.698, 0.8152], ["O", 0.3096, 0.1732, 0.9644], ["O", 0.4806, 0.9736, 0.6396], ["O", 0.8265, 0.6647, 0.6364], ["O", 0.146, 0.5724, 0.8796], ["Si", 0.6241, 0.3086, 0.9305], ["O", 0.6792, 0.8225, 0.7417], ["O", 0.3677, 0.8456, 0.8663], ["Si", 0.9941, 0.7628, 0.9397], ["O", 0.4818, 0.5582, 0.7102], ["Si", 0.0677, 0.0007, 0.8975], ["Si", 0.8077, 0.4897, 0.8429], ["Si", 0.8252, 0.6796, 0.6715], ["Be", 0.2747, 0.7627, 0.7177], ["Be", 0.3812, 0.6236, 0.7069], ["O", 0.1809, 0.8285, 0.73], ["O", 0.2166, 0.0341, 0.6827], ["Be", 0.0017, 0.584, 0.8917], ["O", 0.0125, 0.2854, 0.6785], ["O", 0.5818, 0.8469, 0.8373], ["Si", 0.3952, 0.8245, 0.6595], ["O", 0.4736, 0.1917, 0.9179], ["O", 0.6681, 0.3448, 0.7336], ["O", 0.732, 0.1785, 0.7952], ["O", 0.8198, 0.335, 0.691], ["O", 0.1869, 0.3374, 0.9642], ["Be", 0.1809, 0.9108, 0.8472], ["Si", 0.4852, 0.6971, 0.8183], ["Be", 0.6805, 0.8521, 0.9296], ["O", 0.4286, 0.318, 0.7396], ["O", 0.8885, 0.2091, 0.8431], ["Be", 0.6782, 0.0995, 0.8996]]}, "structure_after_r2scan": {"lattice_angstrom": [[9.228, 5.328, 0.0], [-9.228, 5.328, 0.0], [0.0, 0.0, 45.485]], "sites_fractional": [["Si", 0.9955, 0.4933, 0.6042], ["Si", 0.1647, 0.8344, 0.6012], ["Si", 0.0045, 0.0001, 0.6033], ["Si", 0.1718, 0.3382, 0.6028], ["Si", 0.33, 0.6695, 0.6007], ["Si", 0.3388, 0.1741, 0.6033], ["Si", 0.5032, 0.5128, 0.6032], ["Si", 0.6704, 0.8369, 0.5996], ["Si", 0.4975, 0.9952, 0.6035], ["Si", 0.6651, 0.3338, 0.6026], ["Si", 0.8324, 0.6646, 0.601], ["Si", 0.831, 0.1682, 0.6029], ["C", 0.1604, 0.6645, 0.5889], ["C", 0.3346, 0.0031, 0.5895], ["C", 0.1692, 0.1689, 0.5899], ["C", 0.3346, 0.5045, 0.5884], ["C", 0.5004, 0.8339, 0.5876], ["C", 0.5014, 0.3415, 0.5893], ["C", 0.6693, 0.6694, 0.5874], ["C", 0.8387, 0.0051, 0.5894], ["C", 0.663, 0.1645, 0.5892], ["C", 0.8335, 0.4981, 0.5889], ["C", 0.9985, 0.8333, 0.5881], ["C", 0.0012, 0.3325, 0.5893], ["Si", 0.1643, 0.6653, 0.5473], ["Si", 0.3341, 0.001, 0.5475], ["Si", 0.1671, 0.1668, 0.5477], ["Si", 0.3339, 0.5007, 0.5471], ["Si", 0.4999, 0.8336, 0.5467], ["Si", 0.5002, 0.3353, 0.5476], ["Si", 0.6666, 0.6662, 0.5465], ["Si", 0.8352, 0.0015, 0.5474], ["Si", 0.6654, 0.1657, 0.5475], ["Si", 0.8337, 0.4993, 0.5473], ["Si", 0.9995, 0.8333, 0.5469], ["Si", 0.0003, 0.3332, 0.5476], ["C", 0.1667, 0.5, 0.5334], ["C", 0.3333, 0.8333, 0.5334], ["C", 0.1667, 1.0, 0.5334], ["C", 0.3333, 0.3333, 0.5334], ["C", 0.5, 0.6667, 0.5334], ["C", 0.5, 0.1667, 0.5334], ["C", 0.6667, 0.5, 0.5334], ["C", 0.8333, 0.8333, 0.5334], ["C", 0.6667, 1.0, 0.5334], ["C", 0.8333, 0.3333, 0.5334], ["C", 0.0, 0.6667, 0.5334], ["C", 0.0, 0.1667, 0.5334], ["Si", 0.1667, 0.5, 0.4918], ["Si", 0.3333, 0.8333, 0.4918], ["Si", 0.1667, 1.0, 0.4918], ["Si", 0.3333, 0.3333, 0.4918], ["Si", 0.5, 0.6667, 0.4918], ["Si", 0.5, 0.1667, 0.4918], ["Si", 0.6667, 0.5, 0.4918], ["Si", 0.8333, 0.8333, 0.4918], ["Si", 0.6667, 1.0, 0.4918], ["Si", 0.8333, 0.3333, 0.4918], ["Si", 0.0, 0.6667, 0.4918], ["Si", 0.0, 0.1667, 0.4918], ["C", 0.1667, 0.6667, 0.4779], ["C", 0.3333, 0.0, 0.4779], ["C", 0.1667, 0.1667, 0.4779], ["C", 0.3333, 0.5, 0.4779], ["C", 0.5, 0.8333, 0.4779], ["C", 0.5, 0.3333, 0.4779], ["C", 0.6667, 0.6667, 0.4779], ["C", 0.8333, 0.0, 0.4779], ["C", 0.6667, 0.1667, 0.4779], ["C", 0.8333, 0.5, 0.4779], ["C", 0.0, 0.8333, 0.4779], ["C", 0.0, 0.3333, 0.4779], ["Si", 0.1667, 0.6667, 0.4364], ["Si", 0.3333, 0.0, 0.4364], ["Si", 0.1667, 0.1667, 0.4364], ["Si", 0.3333, 0.5, 0.4364], ["Si", 0.5, 0.8333, 0.4364], ["Si", 0.5, 0.3333, 0.4364], ["Si", 0.6667, 0.6667, 0.4364], ["Si", 0.8333, 0.0, 0.4364], ["Si", 0.6667, 0.1667, 0.4364], ["Si", 0.8333, 0.5, 0.4364], ["Si", 0.0, 0.8333, 0.4364], ["Si", 0.0, 0.3333, 0.4364], ["C", 1.0, 0.5, 0.4227], ["C", 0.1667, 0.8333, 0.4227], ["C", 0.0, 0.0, 0.4227], ["C", 0.1667, 0.3333, 0.4227], ["C", 0.3333, 0.6667, 0.4227], ["C", 0.3333, 0.1667, 0.4227], ["C", 0.5, 0.5, 0.4227], ["C", 0.6667, 0.8333, 0.4227], ["C", 0.5, 1.0, 0.4227], ["C", 0.6667, 0.3333, 0.4227], ["C", 0.8333, 0.6667, 0.4227], ["C", 0.8333, 0.1667, 0.4227], ["Si", 1.0, 0.5, 0.3811], ["Si", 0.1667, 0.8333, 0.3811], ["Si", 0.0, 0.0, 0.3811], ["Si", 0.1667, 0.3333, 0.3811], ["Si", 0.3333, 0.6667, 0.3811], ["Si", 0.3333, 0.1667, 0.3811], ["Si", 0.5, 0.5, 0.3811], ["Si", 0.6667, 0.8333, 0.3811], ["Si", 0.5, 1.0, 0.3811], ["Si", 0.6667, 0.3333, 0.3811], ["Si", 0.8333, 0.6667, 0.3811], ["Si", 0.8333, 0.1667, 0.3811], ["C", 0.1667, 0.6667, 0.3672], ["C", 0.3333, 0.0, 0.3672], ["C", 0.1667, 0.1667, 0.3672], ["C", 0.3333, 0.5, 0.3672], ["C", 0.5, 0.8333, 0.3672], ["C", 0.5, 0.3333, 0.3672], ["C", 0.6667, 0.6667, 0.3672], ["C", 0.8333, 0.0, 0.3672], ["C", 0.6667, 0.1667, 0.3672], ["C", 0.8333, 0.5, 0.3672], ["C", 0.0, 0.8333, 0.3672], ["C", 0.0, 0.3333, 0.3672], ["H", 0.1667, 0.6667, 0.3437], ["H", 0.3333, 0.0, 0.3437], ["H", 0.1667, 0.1667, 0.3437], ["H", 0.3333, 0.5, 0.3437], ["H", 0.5, 0.8333, 0.3437], ["H", 0.5, 0.3333, 0.3437], ["H", 0.6667, 0.6667, 0.3437], ["H", 0.8333, 0.0, 0.3437], ["H", 0.6667, 0.1667, 0.3437], ["H", 0.8333, 0.5, 0.3437], ["H", 0.0, 0.8333, 0.3437], ["H", 0.0, 0.3333, 0.3437], ["Si", 0.9941, 0.4897, 0.9991], ["Si", 0.1595, 0.8293, 0.999], ["Si", 0.0006, 0.006, 0.0004], ["Si", 0.1716, 0.3316, 0.0008], ["Si", 0.3314, 0.6598, 0.9984], ["Si", 0.3298, 0.1647, 0.0001], ["Si", 0.5039, 0.5006, 0.0004], ["Si", 0.6657, 0.8366, 0.0003], ["Si", 0.501, 0.9981, 0.9993], ["Si", 0.6617, 0.3276, 0.0011], ["Si", 0.8326, 0.6665, 0.0006], ["Si", 0.8339, 0.1658, 0.0017], ["C", 0.1622, 0.6619, 0.0116], ["C", 0.3307, 0.9963, 0.012], ["C", 0.1679, 0.1666, 0.0155], ["C", 0.3365, 0.4984, 0.0142], ["C", 0.4959, 0.8292, 0.0136], ["C", 0.498, 0.3314, 0.0139], ["C", 0.6684, 0.6688, 0.0133], ["C", 0.832, 0.9999, 0.0146], ["C", 0.6671, 0.1658, 0.0147], ["C", 0.8314, 0.4983, 0.0129], ["C", 0.9968, 0.8335, 0.0134], ["C", 0.0024, 0.3312, 0.0139], ["Si", 0.1658, 0.6656, 0.0544], ["Si", 0.3326, 0.9989, 0.0546], ["Si", 0.1671, 0.1669, 0.0559], ["Si", 0.3343, 0.4996, 0.0553], ["Si", 0.4988, 0.8322, 0.0549], ["Si", 0.4988, 0.3326, 0.0554], ["Si", 0.667, 0.6674, 0.0553], ["Si", 0.833, 0.0001, 0.0557], ["Si", 0.6666, 0.1661, 0.0557], ["Si", 0.8334, 0.4999, 0.0552], ["Si", 0.9992, 0.8334, 0.0552], ["Si", 0.0007, 0.3329, 0.0555], ["C", 0.1667, 0.5, 0.0691], ["C", 0.3333, 0.8333, 0.0691], ["C", 0.1667, 1.0, 0.0691], ["C", 0.3333, 0.3333, 0.0691], ["C", 0.5, 0.6667, 0.0691], ["C", 0.5, 0.1667, 0.0691], ["C", 0.6667, 0.5, 0.0691], ["C", 0.8333, 0.8333, 0.0691], ["C", 0.6667, 1.0, 0.0691], ["C", 0.8333, 0.3333, 0.0691], ["C", 0.0, 0.6667, 0.0691], ["C", 0.0, 0.1667, 0.0691], ["Si", 0.1667, 0.5, 0.1107], ["Si", 0.3333, 0.8333, 0.1107], ["Si", 0.1667, 1.0, 0.1107], ["Si", 0.3333, 0.3333, 0.1107], ["Si", 0.5, 0.6667, 0.1107], ["Si", 0.5, 0.1667, 0.1107], ["Si", 0.6667, 0.5, 0.1107], ["Si", 0.8333, 0.8333, 0.1107], ["Si", 0.6667, 1.0, 0.1107], ["Si", 0.8333, 0.3333, 0.1107], ["Si", 0.0, 0.6667, 0.1107], ["Si", 0.0, 0.1667, 0.1107], ["C", 0.1667, 0.6667, 0.1246], ["C", 0.3333, 0.0, 0.1246], ["C", 0.1667, 0.1667, 0.1246], ["C", 0.3333, 0.5, 0.1246], ["C", 0.5, 0.8333, 0.1246], ["C", 0.5, 0.3333, 0.1246], ["C", 0.6667, 0.6667, 0.1246], ["C", 0.8333, 0.0, 0.1246], ["C", 0.6667, 0.1667, 0.1246], ["C", 0.8333, 0.5, 0.1246], ["C", 0.0, 0.8333, 0.1246], ["C", 0.0, 0.3333, 0.1246], ["Si", 0.1667, 0.6667, 0.1661], ["Si", 0.3333, 0.0, 0.1661], ["Si", 0.1667, 0.1667, 0.1661], ["Si", 0.3333, 0.5, 0.1661], ["Si", 0.5, 0.8333, 0.1661], ["Si", 0.5, 0.3333, 0.1661], ["Si", 0.6667, 0.6667, 0.1661], ["Si", 0.8333, 0.0, 0.1661], ["Si", 0.6667, 0.1667, 0.1661], ["Si", 0.8333, 0.5, 0.1661], ["Si", 0.0, 0.8333, 0.1661], ["Si", 0.0, 0.3333, 0.1661], ["C", 1.0, 0.5, 0.1798], ["C", 0.1667, 0.8333, 0.1798], ["C", 0.0, 0.0, 0.1798], ["C", 0.1667, 0.3333, 0.1798], ["C", 0.3333, 0.6667, 0.1798], ["C", 0.3333, 0.1667, 0.1798], ["C", 0.5, 0.5, 0.1798], ["C", 0.6667, 0.8333, 0.1798], ["C", 0.5, 1.0, 0.1798], ["C", 0.6667, 0.3333, 0.1798], ["C", 0.8333, 0.6667, 0.1798], ["C", 0.8333, 0.1667, 0.1798], ["Si", 1.0, 0.5, 0.2214], ["Si", 0.1667, 0.8333, 0.2214], ["Si", 0.0, 0.0, 0.2214], ["Si", 0.1667, 0.3333, 0.2214], ["Si", 0.3333, 0.6667, 0.2214], ["Si", 0.3333, 0.1667, 0.2214], ["Si", 0.5, 0.5, 0.2214], ["Si", 0.6667, 0.8333, 0.2214], ["Si", 0.5, 1.0, 0.2214], ["Si", 0.6667, 0.3333, 0.2214], ["Si", 0.8333, 0.6667, 0.2214], ["Si", 0.8333, 0.1667, 0.2214], ["C", 0.1667, 0.6667, 0.2353], ["C", 0.3333, 0.0, 0.2353], ["C", 0.1667, 0.1667, 0.2353], ["C", 0.3333, 0.5, 0.2353], ["C", 0.5, 0.8333, 0.2353], ["C", 0.5, 0.3333, 0.2353], ["C", 0.6667, 0.6667, 0.2353], ["C", 0.8333, 0.0, 0.2353], ["C", 0.6667, 0.1667, 0.2353], ["C", 0.8333, 0.5, 0.2353], ["C", 0.0, 0.8333, 0.2353], ["C", 0.0, 0.3333, 0.2353], ["H", 0.1667, 0.6667, 0.2588], ["H", 0.3333, 0.0, 0.2588], ["H", 0.1667, 0.1667, 0.2588], ["H", 0.3333, 0.5, 0.2588], ["H", 0.5, 0.8333, 0.2588], ["H", 0.5, 0.3333, 0.2588], ["H", 0.6667, 0.6667, 0.2588], ["H", 0.8333, 0.0, 0.2588], ["H", 0.6667, 0.1667, 0.2588], ["H", 0.8333, 0.5, 0.2588], ["H", 0.0, 0.8333, 0.2588], ["H", 0.0, 0.3333, 0.2588], ["Si", 0.0442, 0.1445, 0.7881], ["Si", 0.0238, 0.7174, 0.7474], ["Be", 0.155, 0.162, 0.9525], ["O", 0.6671, 0.463, 0.9203], ["O", 0.2636, 0.2892, 0.6887], ["O", 0.5281, 0.9408, 0.7622], ["O", 0.5745, 0.3713, 0.7897], ["O", 0.3207, 0.5958, 0.8346], ["O", 0.9216, 0.0249, 0.7676], ["O", 0.7493, 0.2584, 0.9203], ["O", 0.6627, 0.7044, 0.9194], ["O", 0.5161, 0.5542, 0.6395], ["O", 0.3012, 0.8214, 0.6856], ["Be", 0.3103, 0.1846, 0.6739], ["Be", 0.4989, 0.7826, 0.7562], ["Be", 0.281, 0.9419, 0.7039], ["Si", 0.2433, 0.6679, 0.8532], ["O", 0.8863, 0.4088, 0.8196], ["O", 0.4817, 0.2786, 0.687], ["O", 0.1865, 0.1229, 0.9185], ["Si", 0.0147, 0.1584, 0.8547], ["O", 0.7139, 0.7228, 0.6813], ["Si", 0.8745, 0.2543, 0.812], ["O", 0.8551, 0.6223, 0.827], ["Si", 0.5196, 0.9277, 0.8491], ["O", 0.6521, 0.3203, 0.9656], ["O", 0.2392, 0.9967, 0.8233], ["O", 0.9842, 0.7869, 0.6813], ["Be", 0.0123, 0.6687, 0.8122], ["O", 0.1467, 0.9221, 0.8777], ["O", 0.8287, 0.6637, 0.961], ["O", 0.2027, 0.1706, 0.7801], ["O", 0.632, 0.3763, 0.844], ["O", 0.6577, 0.33, 0.638], ["Be", 0.5217, 0.2797, 0.6544], ["Si", 0.157, 0.4125, 0.8955], ["Si", 0.0957, 0.9126, 0.6596], ["O", 0.1984, 0.357, 0.6379], ["O", 0.1341, 0.7158, 0.8378], ["O", 0.3759, 0.7044, 0.7314], ["O", 0.0653, 0.109, 0.8244], ["Be", 0.334, 0.1475, 0.9314], ["O", 0.0082, 0.6347, 0.9201], ["O", 0.6741, 0.863, 0.9649], ["O", 0.2965, 0.4731, 0.9149], ["O", 0.8198, 0.1768, 0.6387], ["Si", 0.826, 0.8474, 0.762], ["O", 0.0487, 0.6946, 0.7809], ["O", 0.5702, 0.5721, 0.8244], ["O", 0.6184, 0.0626, 0.869], ["O", 0.531, 0.5142, 0.9641], ["Be", 0.3247, 0.1688, 0.7632], ["Si", 0.1851, 0.3705, 0.6735], ["O", 0.1605, 0.8411, 0.6371], ["O", 0.5001, 0.763, 0.6766], ["O", 0.2455, 0.5248, 0.688], ["O", 0.9423, 0.5533, 0.7313], ["O", 0.7934, 0.7888, 0.795], ["O", 0.6764, 0.5623, 0.7474], ["O", 0.0152, 0.0375, 0.966], ["O", 0.8696, 0.4771, 0.8745], ["O", 0.3632, 0.1965, 0.6394], ["Si", 0.6606, 0.5852, 0.9397], ["O", 0.7629, 0.5207, 0.6893], ["O", 0.5274, 0.0089, 0.9646], ["O", 0.4757, 0.9724, 0.8176], ["O", 0.4269, 0.0508, 0.7193], ["O", 0.977, 0.4609, 0.6405], ["Si", 0.5896, 0.3983, 0.755], ["Si", 0.521, 0.3928, 0.8223], ["Si", 0.8095, 0.436, 0.7119], ["Si", 0.9026, 0.312, 0.6613], ["O", 0.1432, 0.308, 0.8686], ["O", 0.9619, 0.4464, 0.9633], ["Be", 0.6175, 0.6434, 0.7295], ["O", 0.9717, 0.0343, 0.8793], ["Si", 0.8964, 0.307, 0.9415], ["O", 0.3575, 0.2874, 0.8285], ["O", 0.0101, 0.3292, 0.916], ["O", 0.0156, 0.279, 0.7925], ["O", 0.4723, 0.6882, 0.785], ["O", 0.8295, 0.1658, 0.9642], ["O", 0.3832, 0.0719, 0.7739], ["O", 0.3203, 0.6835, 0.636], ["O", 0.0258, 0.9906, 0.6396], ["O", 0.9672, 0.8587, 0.921], ["O", 0.1244, 0.8171, 0.9634], ["Be", 0.284, 0.4872, 0.9479], ["O", 0.6839, 0.9816, 0.9197], ["Be", 0.3599, 0.0055, 0.8047], ["Si", 0.594, 0.709, 0.6582], ["O", 0.3223, 0.6279, 0.9638], ["Be", 0.4129, 0.3742, 0.7065], ["Be", 0.2338, 0.1392, 0.8183], ["O", 0.9364, 0.806, 0.7445], ["Be", 0.6581, 0.0021, 0.9527], ["O", 0.6779, 0.8388, 0.635], ["Be", 0.5905, 0.0174, 0.7908], ["Be", 0.4427, 0.0076, 0.7506], ["Be", 0.5092, 0.2113, 0.7147], ["Be", 0.7485, 0.671, 0.8156], ["O", 0.3102, 0.1677, 0.9645], ["O", 0.4805, 0.9654, 0.6398], ["O", 0.8255, 0.6558, 0.6367], ["O", 0.1454, 0.5527, 0.88], ["Si", 0.6247, 0.301, 0.9306], ["O", 0.6791, 0.7995, 0.7425], ["O", 0.3661, 0.8219, 0.8664], ["Si", 0.9932, 0.7468, 0.9397], ["O", 0.4798, 0.5381, 0.7116], ["Si", 0.0716, 0.9853, 0.898], ["Si", 0.8069, 0.4642, 0.843], ["Si", 0.8238, 0.6679, 0.6719], ["Be", 0.2735, 0.7433, 0.7173], ["Be", 0.3794, 0.6028, 0.7079], ["O", 0.1797, 0.8083, 0.73], ["O", 0.2181, 0.0204, 0.6827], ["Be", 0.001, 0.5638, 0.8919], ["O", 0.0136, 0.2761, 0.6783], ["O", 0.5803, 0.8199, 0.8382], ["Si", 0.3978, 0.8151, 0.6594], ["O", 0.4745, 0.1817, 0.918], ["O", 0.6673, 0.3248, 0.7335], ["O", 0.7306, 0.1504, 0.7958], ["O", 0.8174, 0.3213, 0.6901], ["O", 0.1866, 0.3302, 0.9644], ["Be", 0.1824, 0.888, 0.8483], ["Si", 0.4837, 0.6717, 0.8186], ["Be", 0.6801, 0.8435, 0.9303], ["O", 0.4256, 0.2948, 0.7404], ["O", 0.8876, 0.1851, 0.8436], ["Be", 0.6747, 0.086, 0.8993]]}, "definitions": "The barrier for holes is the channel's valence edge less the insulator's, and that for electrons is the insulator's conduction edge less the channel's. By our own rule, the glass's valence edge passes over one filled level for every 20 anions, which in oxides usually puts it 0.2 to 0.7 eV under the highest, and with nitrogen can put it further. Its conduction edge passes over up to as many empty levels that are spread over fewer than ten atoms.", "run_times": ["r²SCAN and HSE06 on the channel's crystal (8 atoms): 8 s on 16 vCPUs (Intel Xeon).", "melt, quench and vibrations of the glass with PET-MAD, 6 runs (130 atoms): 3,384 to 3,526 s each on 4 vCPUs (AMD EPYC).", "r²SCAN relaxation of the glass in the DFT code, 6 runs (130 atoms): 120 to 765 s each on 16 vCPUs (AMD EPYC, Intel Xeon).", "levels of the glass in the DFT code, once with HSE06 and twice with dielectric-dependent PBE0, 6 runs (130 atoms): 273 to 659 s each on 16 vCPUs (AMD EPYC, Intel Xeon).", "melt and quench of the insulator on the channel with PET-MAD, 10 runs (300 atoms): 1,298 to 2,126 s each on 16 vCPUs (AMD EPYC).", "r²SCAN relaxation of the stack in the DFT code, 10 runs (396 atoms): 150 to 310 s each on 16 vCPUs (AMD EPYC, Intel Xeon)."]}